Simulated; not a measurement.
{"formula": "V4GaSnN2", "space_group": "P-6m2", "property": "altermagnetism and spin splitting", "method": {"name": "r²SCAN", "program": "dft", "known_error": "Its classing of a given order agreed with a second analysis for all 137 antiferromagnets in our tests, so it is as sure as the calculated order and structure."}, "notes": ["In the calculated order, spins are opposed in all of the V1–V2 pairs at 2.66 Å and in none of the V1–V1 pairs at 3.06 Å. An element's sites are numbered as they come in the structure. The real crystal's pattern can be another.", "The values leave out spin–orbit coupling.", "The remaining notes are on the crystal's structure and ground state.", "r²SCAN can give a metal moments that are too large, or that the real one lacks, and can choose the wrong order."], "values": {"is_altermagnet": false, "largest_spin_moment_within_a_sphere_μB": 1.09, "best_other_order_less_best_altermagnet_meV_per_magnetic_atom": -26}, "structure": {"cell": {"a": 3.06, "c": 12.647}, "sites": [["V", "2g", 0, 0, 0.3206], ["V", "2h", "1/3", "2/3", 0.1631], ["Ga", "1a", 0, 0, 0], ["Sn", "1d", "1/3", "2/3", 0.5], ["N", "2i", "2/3", "1/3", 0.2433]], "relaxed_in": "r²SCAN", "starting_structure": "a calculated one from the Open Quantum Materials Database"}, "ground_state": {"method": "r²SCAN", "program": "dft", "energy_above_hull_meV_per_atom": 89, "magnetic_order": "antiferromagnetic"}, "notes_on_the_results": {"notes": ["It isn't an altermagnet, since a translation takes one spin's atoms to the other's, which makes the two spins' bands the same at every k-point. Of the orders that were searched, the best altermagnet lies 26 meV per V higher. That compares the best order of each sort on the structure and k-points of the search's rougher runs, and so leaves out what each gains by relaxing. The two oppose about the same shares of the near pairs of spins, so a list of orders by those shares may show them as one."]}}